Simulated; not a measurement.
{"formula": "C16H12CdO5", "space_group": "P2/c", "property": "effective masses", "method": {"name": "r²SCAN+rVV10 without spin–orbit coupling or phonons, as the bare bands' conductivity masses, averaged over each edge's carriers at 300 K", "program": "The DFT code and BoltzTraP2 26.3.1"}, "notes": ["A carrier's mass is the harmonic mean over directions.", "The distance to the next band is the least at one k-point, among the states within 0.1 eV of the edge.", "Values are capped at 50 mₑ. A heavier mass is only rough, and the interpolation's noise can make it far too light.", "Coordinates of k are in the reciprocal axes of the conventional cell.", "The remaining notes are on the crystal's structure and ground state.", "The gap in r²SCAN+rVV10 is typically 20 to 30% too narrow, by our tests."], "caution": "Some of these results are doubtful; see the notes after them.", "structure": {"cell": {"a": 15.122, "b": 6.395, "c": 6.796, "beta": 91.79}, "sites": [["Cd", "2e", 0, 0.164, 0.25], ["H", "4g", 0.0363, 0.3936, 0.6724], ["H", "4g", 0.1813, 0.4461, 0.4641], ["H", "4g", 0.2966, 0.1292, 0.1688], ["H", "4g", 0.3288, 0.4035, 0.9265], ["H", "4g", 0.4462, 0.0217, 0.634], ["H", "4g", 0.4594, 0.2861, 0.9527], ["C", "4g", 0.1413, 0.0538, 0.5921], ["C", "4g", 0.2297, 0.1484, 0.5692], ["C", "4g", 0.2395, 0.3538, 0.5019], ["C", "4g", 0.3048, 0.0292, 0.6159], ["C", "4g", 0.3229, 0.4381, 0.4813], ["C", "4g", 0.388, 0.1142, 0.5957], ["C", "4g", 0.3992, 0.3202, 0.5292], ["C", "4g", 0.4886, 0.4005, 0.5184], ["O", "2e", 0, 0.5125, 0.25], ["O", "4g", 0.0714, 0.1644, 0.5658], ["O", "4g", 0.1369, 0.1359, 0.1418]], "relaxed_in": "r²SCAN+rVV10", "starting_structure": "a measured one from the Crystallography Open Database"}, "values": {"electron_mass_mₑ": 3.4, "electron_masses_by_direction_mₑ": {"along b": 1.7, "along c": 3.8, "normal to the bc plane": "over 50"}, "electron_density_of_states_mass_mₑ": 3.4, "effective_density_of_conduction_states_at_300_K_per_cm3": 1.6e+20, "conduction_bottom_at": "zone-boundary point k = (0.5, 0.5, 0)", "distance_to_the_next_conduction_band_eV": 0.24, "hole_mass_mₑ": 2.9, "hole_masses_by_direction_mₑ": {"along c": 1.4, "along b": 3.6, "along a": 31}, "hole_density_of_states_mass_mₑ": 2.7, "effective_density_of_valence_states_at_300_K_per_cm3": 1.1e+20, "valence_top_at": "zone-boundary point k = (0.5, 0, 0)", "distance_to_the_next_valence_band_eV": 0.48}, "ground_state": {"method": "r²SCAN+rVV10", "program": "dft", "energy_above_hull_meV_per_atom": 156, "magnetic_order": "none"}, "notes_on_the_results": {"notes": ["Electrons, whose edge lies at the zone-boundary point k = (0.5, 0.5, 0): 1.66 mₑ along b, 3.75 along c and 390 normal to the bc plane, with a harmonic mean of 3.45. Their density-of-states mass, with all bands and valleys, is 3.37 mₑ. At the edge's own wavevector, the next band lies 0.45 eV higher. Among the states within 0.1 eV of the edge, that vertical distance falls to about 0.24 eV.", "The remaining notes are on the crystal's structure and ground state.", "Its volume ends 6% smaller than in the measured structure from which it began."], "on_the_method": {"known_error": "We have no test on bands as narrow as its electrons', whose masses depend strongly on the functional, and whose real carriers often hop as small polarons, while in our tests the holes' masses of nine semiconductors were 13% off HSE06's."}}, "run_times": {"this_property": ["r²SCAN+rVV10 single point with band energies, 5 runs (68 atoms, 18 k-points): from 18 s (bands at 30 k-points) to 1.7 min (bands at 197 k-points) on 16 vCPUs (AMD EPYC), summing to 5.5 min.", "BoltzTraP2, band interpolation and Boltzmann transport (68 atoms, 4 bands, 439 irreducible k-points): 2 s on 4 vCPUs (AMD EPYC).", "Together these used 89 vCPU-minutes."]}}